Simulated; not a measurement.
{"material": "amorphous SiO₂/largely crystalline HfO₂ with an oxide layer of 75% Li and 25% Y", "family": "dipole layers between amorphous silica and largely crystalline hafnia", "design": {"dopant": "Y", "codopant": "Li", "share": 75}, "added_cations_1e14_per_cm2": {"Li": 5.44, "Y": 1.81}, "method": "Learned potentials made this structure. NEP89 quenched the two films, and PET-MAD relaxed them, and then, with every mass set to 25 u, melted the middle of the stack at 5000 K, held it at 3200 K for 4.5 ps, cooled it to 1400 K in 9 ps and then to 100 K, and relaxed it. r²SCAN at 500 eV (PAW, Γ point, dipole correction) then relaxed it for up to 12 steps, towards 0.12 eV/Å. Atoms tagged 0 stayed where the potentials put them, and those tagged 2 moved as one body. The undoped stacks' and crystalline oxides' values were calculated beforehand in the DFT code, with the same PAW files. A threshold shift is the vacuum step of a blank, which is the same stack with a layer of HfO₂, less this stack's.", "check_against_measurements": "This method missed its check: for six elements, differences between mean shifts were 0.32 V off, where 0.25 was allowed and predicting no change gives 0.44. That supports a large change's direction, and not its size. The other quantities are unchecked. No measured shift was compared for Li. Measured with Y alone, in other stacks: −0.14 V for 0.1 nm of its oxide, and −0.22 V for 0.7 nm (Zheng et al., IEEE Transactions on Electron Devices, 2022).", "limits": "There is no silicon channel, gate metal or fixed charge, and the layer was put at the interface by hand. The potentials have no explicit long-range electrostatics. PET-MAD's energies favour large dipoles more than r²SCAN's do, so it probably exaggerates differences between layers. The slab's free faces can set its gap. The melt's height is fixed by an assumed volume for each oxide, which the added thickness mostly repeats.", "note": "This is one small glass. Its step scatters from glass to glass by 0.6 to 1.2 V, depending on the layer, so only the mean of many is a prediction. A state's shares are as the DFT code divides it among the atoms, and another division would give other shares.", "zero_of_the_shifts": "The blank only adds HfO₂ to HfO₂, which should shift nothing, yet its vacuum step lies 0.26 ± 0.05 V from that of the stack with no layer, for an unknown cause. So the zero of these shifts is unsure by about that much, and those from the blank were mostly more negative than the measured ones.", "threshold_shift_of_all_cells_V": {"mean": -0.751, "standard_error": 0.082, "cells": 127, "mean_from_the_stack_with_no_layer": -0.49}, "r2SCAN": {"vacuum_step_hafnia_less_silica_eV": -1.361, "slab_gap_eV": 4.298, "highest_filled_state_shares": {"Si": 0.01, "O": 0.93, "Hf": 0.03, "Li": 0.04, "Y": 0.0}, "lowest_empty_state_shares": {"Si": 0.0, "O": 0.39, "Hf": 0.61, "Li": 0.0, "Y": 0.0}, "threshold_shift_V": -0.661, "largest_force_left_eV_per_angstrom": 0.109, "dopants": {"Li": {"effective_coordination_number": 3.39, "oxygen_bond_angstrom": 1.973, "share_of_its_oxygens_on_Si": 0.53, "share_of_its_oxygens_on_Hf": 0.53}, "Y": {"effective_coordination_number": 5.74, "oxygen_bond_angstrom": 2.295, "share_of_its_oxygens_on_Si": 0.69, "share_of_its_oxygens_on_Hf": 0.54}}, "Si_O_Si_bridges": 40, "oxygens_on_one_Si": 16, "O_O_bonds": 0}, "structure_from_the_learned_potentials": {"cell_angstrom": [10.5, 10.5, 28.0], "elements": "Si O Si O Si O Si Si O O O Si O Si O O O Si O O O O Si O Si O O O O Si O O O O O O Si Si Si Si Si O O O O O Si O O O O O O O O O Si O O O Si Si O O O Si O Si O O Si Si O O Hf Hf O O Hf O Hf O O O O Hf Hf O Hf O Hf O O Hf O O O O O Hf O Hf O O O O Hf O O O O Hf O O Hf O O Hf Hf O O Hf O Hf Hf O Hf O O O Hf O O O Hf O O O O O O Hf Hf O Li O Y O Y Li Li Li O O O O Li Li", "tags": "01010000111111011111110110011001001011101000011110000010000101001101001012122112212112211222111221112121111122121111221112221212122122122212122211111111111111", "positions_angstrom": [[3.743, 9.258, 7.351], [2.408, 8.166, 15.865], [0.996, 9.025, 6.509], [6.079, 3.88, 10.23], [5.669, 6.847, 7.517], [3.729, 0.395, 7.564], [1.188, 6.043, 6.19], [9.689, 3.949, 5.958], [0.444, 0.125, 12.549], [4.825, 1.821, 11.276], [0.216, 6.67, 12.597], [8.724, 1.438, 9.39], [1.196, 7.849, 10.428], [3.716, 7.374, 15.48], [6.398, 7.084, 8.942], [2.072, 0.254, 14.702], [3.645, 6.372, 14.212], [7.454, 3.743, 11.028], [0.232, 4.608, 10.05], [9.32, 0.401, 10.534], [4.411, 4.529, 12.752], [1.713, 4.152, 12.302], [3.985, 4.706, 6.311], [9.754, 3.621, 12.478], [9.694, 5.159, 15.984], [5.349, 4.508, 5.385], [6.988, 3.467, 7.219], [8.521, 2.867, 10.135], [5.192, 0.983, 14.584], [10.188, 5.199, 8.624], [9.614, 4.097, 7.586], [0.768, 2.172, 10.836], [8.946, 6.193, 8.908], [3.477, 3.138, 6.55], [2.809, 6.363, 11.665], [4.702, 2.614, 8.631], [5.061, 5.688, 13.717], [1.226, 9.76, 13.704], [4.732, 2.993, 10.187], [4.295, 1.884, 7.247], [0.418, 3.656, 11.384], [2.595, 9.152, 6.201], [4.532, 5.652, 7.561], [8.241, 4.316, 5.253], [0.747, 9.041, 8.12], [3.473, 4.012, 10.406], [1.519, 7.342, 11.942], [0.057, 9.18, 14.676], [2.033, 8.605, 12.884], [8.18, 1.117, 6.215], [0.695, 7.567, 5.842], [9.844, 1.242, 8.224], [0.072, 10.287, 6.021], [0.232, 5.026, 5.372], [1.568, 10.36, 10.159], [2.716, 5.594, 5.786], [6.854, 4.629, 6.068], [5.634, 1.477, 6.434], [7.288, 1.22, 8.626], [7.177, 3.065, 12.486], [9.772, 1.103, 6.573], [0.422, 0.617, 11.016], [5.046, 8.304, 7.014], [3.22, 8.6, 8.744], [7.853, 5.348, 11.011], [7.742, 6.643, 9.888], [6.85, 6.189, 6.577], [1.728, 8.942, 9.388], [0.929, 5.877, 7.801], [10.278, 2.436, 5.774], [3.13, 4.778, 11.779], [7.044, 1.832, 7.129], [6.392, 6.902, 17.716], [3.009, 3.141, 20.734], [5.968, 1.101, 12.797], [1.76, 6.633, 22.321], [5.864, 4.887, 22.744], [5.809, 5.124, 15.051], [5.969, 1.415, 16.452], [0.614, 4.884, 22.747], [1.761, 3.135, 22.321], [4.112, 1.402, 19.162], [8.258, 3.134, 20.735], [9.608, 1.408, 19.056], [8.837, 4.914, 14.586], [9.672, 8.383, 21.216], [7.01, 3.136, 22.321], [6.082, 6.67, 12.942], [3.332, 3.029, 18.449], [0.616, 8.384, 22.741], [4.423, 8.387, 21.216], [5.538, 10.137, 20.931], [4.055, 4.892, 18.977], [5.616, 5.115, 16.998], [3.91, 6.3, 16.777], [0.616, 1.386, 22.744], [8.258, 6.638, 20.734], [9.423, 4.935, 19.183], [8.076, 8.515, 13.972], [8.686, 10.125, 14.938], [3.057, 4.889, 22.693], [8.133, 6.498, 18.597], [0.286, 6.632, 20.931], [0.627, 5.763, 15.6], [4.122, 8.375, 19.062], [1.302, 6.934, 18.362], [8.455, 10.386, 18.369], [4.794, 3.12, 17.085], [0.288, 3.136, 20.93], [3.007, 10.135, 20.733], [8.946, 8.402, 18.886], [9.673, 4.883, 21.218], [4.963, 8.346, 15.278], [7.211, 1.561, 18.178], [0.941, 0.902, 16.289], [1.644, 10.031, 17.636], [8.308, 1.389, 22.692], [1.759, 10.134, 22.318], [3.359, 10.134, 18.502], [9.059, 6.451, 16.807], [7.909, 7.805, 10.977], [9.673, 1.386, 21.217], [5.865, 1.385, 22.746], [7.009, 6.636, 22.32], [8.588, 3.191, 18.482], [3.058, 8.386, 22.691], [3.119, 6.7, 18.633], [3.057, 1.387, 22.686], [7.097, 4.52, 18.21], [8.304, 4.887, 22.689], [4.423, 4.887, 21.217], [9.563, 3.746, 16.794], [8.308, 8.386, 22.693], [8.257, 10.137, 20.735], [8.628, 2.813, 14.097], [5.537, 3.136, 20.932], [3.008, 6.636, 20.734], [5.866, 8.388, 22.744], [6.055, 9.769, 12.254], [0.284, 10.134, 20.931], [7.288, 10.118, 16.485], [4.425, 1.386, 21.215], [7.011, 10.136, 22.322], [5.537, 6.638, 20.93], [3.956, 10.091, 15.211], [4.557, 10.48, 17.026], [0.447, 7.891, 16.665], [9.96, 1.521, 15.002], [8.461, 6.615, 12.986], [5.89, 8.074, 11.467], [6.119, 8.5, 13.828], [0.924, 5.316, 13.809], [7.267, 2.577, 15.508], [9.776, 10.198, 16.857], [7.967, 0.842, 13.479], [1.878, 2.342, 17.334], [7.953, 9.542, 11.87], [5.995, 8.626, 16.765]]}, "structure_after_r2SCAN": {"cell_angstrom": [10.5, 10.5, 28.0], "elements": "Si O Si O Si O Si Si O O O Si O Si O O O Si O O O O Si O Si O O O O Si O O O O O O Si Si Si Si Si O O O O O Si O O O O O O O O O Si O O O Si Si O O O Si O Si O O Si Si O O Hf Hf O O Hf O Hf O O O O Hf Hf O Hf O Hf O O Hf O O O O O Hf O Hf O O O O Hf O O O O Hf O O Hf O O Hf Hf O O Hf O Hf Hf O Hf O O O Hf O O O Hf O O O O O O Hf Hf O Li O Y O Y Li Li Li O O O O Li Li", "tags": "01010000111111011111110110011001001011101000011110000010000101001101001012122112212112211222111221112121111122121111221112221212122122122212122211111111111111", "positions_angstrom": [[3.743, 9.258, 7.351], [2.326, 8.331, 15.682], [0.996, 9.025, 6.509], [6.082, 3.999, 10.123], [5.669, 6.847, 7.517], [3.729, 0.395, 7.564], [1.188, 6.043, 6.19], [9.689, 3.949, 5.958], [0.459, 0.225, 12.467], [4.758, 2.014, 11.263], [0.226, 6.782, 12.596], [8.72, 1.5, 9.37], [1.111, 7.975, 10.422], [3.649, 7.565, 15.303], [6.398, 7.084, 8.942], [2.061, 0.425, 14.592], [3.603, 6.539, 14.05], [7.44, 3.849, 10.946], [0.256, 4.671, 10.046], [9.332, 0.494, 10.524], [4.44, 4.714, 12.602], [1.762, 4.248, 12.25], [3.985, 4.706, 6.311], [9.785, 3.677, 12.428], [9.661, 5.354, 15.844], [5.349, 4.508, 5.385], [6.988, 3.467, 7.219], [8.506, 2.951, 10.071], [5.158, 1.147, 14.462], [10.188, 5.199, 8.624], [9.614, 4.097, 7.586], [0.811, 2.26, 10.773], [8.946, 6.193, 8.908], [3.477, 3.138, 6.55], [2.77, 6.494, 11.547], [4.702, 2.614, 8.631], [5.045, 5.899, 13.561], [1.231, 9.887, 13.636], [4.713, 3.139, 10.132], [4.295, 1.884, 7.247], [0.464, 3.726, 11.364], [2.595, 9.152, 6.201], [4.532, 5.652, 7.561], [8.241, 4.316, 5.253], [0.747, 9.041, 8.12], [3.465, 4.181, 10.275], [1.5, 7.464, 11.909], [0.027, 9.356, 14.586], [2.045, 8.727, 12.828], [8.18, 1.117, 6.215], [0.695, 7.567, 5.842], [9.844, 1.242, 8.224], [0.072, 10.287, 6.021], [0.232, 5.026, 5.372], [1.597, 10.46, 10.077], [2.716, 5.594, 5.786], [6.854, 4.629, 6.068], [5.634, 1.477, 6.434], [7.288, 1.22, 8.626], [7.154, 3.191, 12.398], [9.772, 1.103, 6.573], [0.452, 0.71, 10.943], [5.046, 8.304, 7.014], [3.22, 8.6, 8.744], [7.848, 5.443, 11.009], [7.759, 6.706, 9.865], [6.85, 6.189, 6.577], [1.735, 9.004, 9.375], [0.929, 5.877, 7.801], [10.278, 2.436, 5.774], [3.132, 4.923, 11.662], [7.044, 1.832, 7.129], [6.321, 7.137, 17.535], [2.92, 3.389, 20.541], [5.96, 1.254, 12.697], [1.671, 6.88, 22.127], [5.775, 5.135, 22.551], [5.793, 5.344, 14.894], [5.897, 1.645, 16.322], [0.525, 5.131, 22.554], [1.672, 3.383, 22.127], [4.041, 1.653, 18.973], [8.17, 3.382, 20.542], [9.538, 1.642, 18.87], [8.81, 5.102, 14.448], [9.583, 8.631, 21.023], [6.922, 3.383, 22.128], [6.047, 6.896, 12.791], [3.256, 3.273, 18.273], [0.527, 8.631, 22.548], [4.334, 8.635, 21.023], [5.449, 10.384, 20.738], [4.005, 5.133, 18.798], [5.557, 5.331, 16.835], [3.858, 6.504, 16.597], [0.527, 1.633, 22.55], [8.169, 6.886, 20.541], [9.354, 5.164, 18.992], [8.051, 8.703, 13.845], [8.641, 10.299, 14.832], [2.968, 5.136, 22.5], [8.058, 6.726, 18.411], [0.197, 6.879, 20.738], [0.616, 5.925, 15.519], [4.055, 8.627, 18.872], [1.252, 7.137, 18.225], [8.374, 10.607, 18.211], [4.722, 3.349, 16.915], [0.2, 3.383, 20.737], [2.918, 10.382, 20.54], [8.9, 8.622, 18.72], [9.584, 5.131, 21.024], [4.887, 8.548, 15.097], [7.122, 1.787, 18.048], [0.896, 1.081, 16.146], [1.581, 10.178, 17.457], [8.219, 1.636, 22.499], [1.67, 10.381, 22.125], [3.279, 10.379, 18.331], [9.002, 6.661, 16.627], [7.952, 7.918, 10.89], [9.584, 1.634, 21.024], [5.776, 1.633, 22.553], [6.92, 6.884, 22.126], [8.505, 3.41, 18.314], [2.969, 8.633, 22.498], [3.07, 6.941, 18.448], [2.968, 1.635, 22.493], [7.031, 4.758, 18.048], [8.216, 5.134, 22.496], [4.334, 5.134, 21.024], [9.506, 3.935, 16.634], [8.219, 8.634, 22.5], [8.168, 10.385, 20.542], [8.612, 2.983, 14.011], [5.448, 3.384, 20.739], [2.919, 6.884, 20.541], [5.777, 8.636, 22.55], [6.076, 9.943, 12.095], [0.195, 10.382, 20.738], [7.228, 10.329, 16.365], [4.336, 1.633, 21.022], [6.922, 10.384, 22.128], [5.448, 6.885, 20.736], [3.931, 10.288, 15.06], [4.504, 10.674, 16.878], [0.383, 8.103, 16.557], [9.924, 1.687, 14.881], [8.454, 6.791, 12.919], [5.92, 8.252, 11.308], [6.088, 8.687, 13.672], [1.05, 5.483, 13.785], [7.208, 2.794, 15.397], [9.718, 10.403, 16.732], [7.942, 1.014, 13.395], [1.845, 2.512, 17.17], [7.985, 9.687, 11.772], [5.883, 8.873, 16.617]]}, "run_times": ["melt and quench of 2 cells with the learned potential PET-MAD, 64 runs (158 atoms): 1,985 to 5,179 s each on 4 vCPUs (AMD EPYC, Intel Xeon).", "r²SCAN relaxation, 127 runs (158 atoms): 90 to 595 s each on 16 vCPUs (AMD EPYC, Intel Xeon).", "HSE06 single point, 4 runs (158 atoms): 403 to 1,016 s each on 16 vCPUs (AMD EPYC, Intel Xeon)."]}